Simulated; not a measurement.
{"formula": "Y2MgS4", "space_group": "Fd-3m", "property": "Seebeck coefficient against doping and temperature", "of": {"carriers": "electrons"}, "method": {"name": "Boltzmann equation at a constant relaxation time, on r²SCAN's bands with spin–orbit coupling", "program": "The DFT code and BoltzTraP2 26.3.1", "known_error": "In our only tests with gaps over 1 eV in r²SCAN, on three oxides and TiCoSb, whose gaps reach 2.2 eV, it fell short of all 14 measured coefficients, typically by a third."}, "notes": ["BoltzTraP2 interpolated the bands from 38 k-points that symmetry leaves distinct, and misses further points near the edges by about 1 meV.", "Each mass is that of one parabolic band with as many electrons and the same conductivity or Seebeck coefficient.", "While one sign of carrier conducts, the coefficient depends on how the relaxation time changes with energy, and not on its length. The second set of values has scattering in proportion to the density of states, which in doped crystals missed measurements by more, nearly always falling short, and sometimes had the wrong sign.", "Doping only moves the Fermi level in the static crystal's bands, which is crude at 10²¹ per cm³. Phonon drag and polarons are left out, and whether the crystal can be so doped or so heated isn't calculated.", "The remaining notes are on the crystal's structure and ground state.", "The gap in r²SCAN is typically 20 to 30% too narrow, by our tests."], "caution": "Some of these results are doubtful; see the notes after them.", "structure": {"origin_choice": 2, "cell": {"a": 11.141}, "sites": [["Y", "16c", 0, 0, 0], ["Mg", "8b", 0.375, 0.375, 0.375], ["S", "32e", 0.2456, 0.2456, 0.2456]], "relaxed_in": "r²SCAN", "starting_structure": "a calculated one from the Materials Project"}, "values": {"net_doping_per_cm3": [1e+18, 1e+19, 1e+20, 1e+21], "seebeck_coefficient_microvolt_per_K": {"300 K": [-394, -204, -66, null], "600 K": [-488, -293, -124, null], "900 K": [-550, -354, -176, -92]}, "seebeck_coefficient_with_scattering_by_density_of_states_microvolt_per_K": {"300 K": [-341, -158, -35, null], "600 K": [-430, -237, -74, null], "900 K": [-483, -287, -108, -16]}, "conductivity_over_relaxation_time_1e18_per_ohm_m_s": {"300 K": [0.058, 0.57, 5.1, null], "600 K": [0.054, 0.53, 4.9, null], "900 K": [0.05, 0.49, 4.6, 37]}, "fermi_level_above_the_conduction_band_bottom_eV": {"300 K": [-0.05, 0.02, 0.15, null], "600 K": [-0.16, -0.04, 0.14, null], "900 K": [-0.3, -0.12, 0.1, 0.5]}, "conductivity_mass_in_electron_masses": {"300 K": [0.48, 0.49, 0.55, null], "600 K": [0.52, 0.53, 0.58, null], "900 K": [0.56, 0.57, 0.61, 0.77]}, "seebeck_mass_in_electron_masses": {"300 K": [0.46, 0.46, 0.48, null], "600 K": [0.48, 0.48, 0.51, null], "900 K": [0.52, 0.52, 0.56, 1.1]}, "highest_power_factor_over_relaxation_time_1e10_W_per_m_K2_s": {"300 K": 4.1, "600 K": 15, "900 K": 31}, "doping_at_that_power_factor_per_cm3": {"300 K": 9e+20, "600 K": 9e+20, "900 K": 1e+21}, "seebeck_coefficient_at_that_power_factor_microvolt_per_K": {"300 K": -36, "600 K": -67, "900 K": -92}, "with_a_coefficient_of_at_least_100_microvolt_per_K": {"highest_power_factor_over_relaxation_time_1e10_W_per_m_K2_s": {"300 K": 2.7, "600 K": 7.5, "900 K": 25}, "doping_at_that_power_factor_per_cm3": {"300 K": 3e+19, "600 K": 9e+19, "900 K": 7e+20}, "seebeck_coefficient_at_that_power_factor_microvolt_per_K": {"300 K": -136, "600 K": -128, "900 K": -100}}, "gap_of_these_bands_eV": 2.24}, "ground_state": {"method": "r²SCAN", "program": "dft", "energy_above_hull_meV_per_atom": 11, "magnetic_order": "none"}, "notes_on_the_results": {"notes": ["The bands have a gap of 2.24 eV, against a gap of 2.27 eV without spin–orbit coupling.", "Within 0.3 eV of their bottom, the conduction bands have minima at Γ (one valley).", "A null Seebeck coefficient at one doping is where the Fermi level would lie over 0.5 eV beyond the gap, which wasn't calculated.", "The highest power factor is sought among the dopings of 10¹⁷ to 10²¹ per cm³ that give the coefficient the carriers' own sign, and leave the Fermi level within 0.5 eV of the gap. At 300, 600 and 900 K it is still rising at one of those limits. At 300, 600 and 900 K its coefficient is under 100 μV/K in size, so the carriers' own conduction of heat would leave a poor thermoelectric."]}, "run_times": {"this_property": ["r²SCAN+SOC single point with band energies, 3 runs (14 atoms, 3×3×3 k-mesh): from 7 s (bands at 10 k-points) to 17 s (bands at 42 k-points) on 16 vCPUs (AMD EPYC), summing to 32 s.", "BoltzTraP2, band interpolation and Boltzmann transport (14 atoms, 11 bands, 38 irreducible k-points): 4 s on 4 vCPUs (Intel Xeon).", "BoltzTraP2, band interpolation and search for valleys (14 atoms, 11 bands, 38 irreducible k-points): 2 s on 4 vCPUs (Intel Xeon).", "Together these used 8.9 vCPU-minutes."]}}